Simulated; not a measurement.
{"formula": "HgCd2Te2Se", "space_group": "Cmc2_1", "property": "point defect", "of": {"defect": "In on Cd's site"}, "method": {"name": "DD-RSH-CAM supercell at one k-point, with the atoms held where r²SCAN+rVV10 left them after a search in PBEsol, and corrected for its size", "program": "VASP 6.6.1, with our DFT code for the band gap and the permittivities, and pydefect 0.10.1 for the correction", "known_error": "Seventeen donors' levels were 0.19 eV from measured ones on average, but the six deeper than 0.1 eV were 0.4 off and the worst 1.7."}, "notes": ["Charges from +1 to −1 were calculated, in a supercell of 48 atoms whose images lie 10.8 Å apart. There, at one mean-value k-point, away from Γ, VASP relaxed twelve defect structures with PBEsol, and then, with r²SCAN+rVV10, the best at each charge that the defect held. A relaxation stops, often at its first step in the second functional, once it is predicted to gain under 4 meV more in the first or 8 meV in the second, and that gain is counted. One that runs out of steps may have up to 50 meV left. The size correction (after Kumagai and Oba) uses a static permittivity of 12.6 to 13.7 by axis.", "Only the nearest neighbours are listed, so longer bonds may be left out.", "A shallow level's depth isn't the hybrid's own, since the model takes its mass and permittivity from the study in r²SCAN.", "The remaining notes are on the crystal's structure and ground state.", "Without spin–orbit coupling, a narrow gap in r²SCAN+rVV10 of a compound of Sb, Te, Hg or Tl can be too wide as well as too narrow.", "With spin–orbit coupling a gap in r²SCAN+rVV10 is usually too narrow, so it needn't be nearer the real one than the gap without."], "values": {"host_band_gap_eV": 1.35, "stable_charges": [1, 0], "transition_levels": [{"charges": "+1/0", "above_valence_band_eV": 1.35, "below_conduction_band_eV": 0.0, "kind": "shallow donor"}]}, "structure": {"cell": {"a": 13.528, "b": 7.801, "c": 7.404}, "sites": [["Hg", "4a", 0, 0.1631, 0], ["Cd", "8b", 0.158, 0.3232, 0.4751], ["Te", "8b", 0.1656, 0.3336, 0.8561], ["Se", "4a", 0, 0.1575, 0.361]], "relaxed_in": "r²SCAN+rVV10", "starting_structure": "a calculated one from the Alexandria database"}, "ground_state": {"method": "r²SCAN+rVV10", "program": "our DFT code", "energy_above_hull_meV_per_atom": 35, "magnetic_order": "none"}, "notes_on_the_results": {"notes": ["VASP then ran DD-RSH-CAM on two of the defect's structures and on the perfect cell, with the atoms held. Those are the states that were stable in r²SCAN or might become so, and the hybrid hasn't tested any other charge. The valence-band top is the perfect cell's highest level, moved by r²SCAN's step from its k-point to the true top, and the gap of 1.3 eV is DD-RSH-CAM's by our DFT code. These values leave out spin–orbit coupling, which narrows the ground state's gap by 0.19 eV. DD-RSH-CAM's share of exact exchange falls from 100% at short range to 12% at long range, which is the inverse of the crystal's electronic permittivity, and is half way between at 0.4 Å.", "As the Fermi level rises through the gap, the defect's charge goes from +1 to 0. (+1/0) is shallow: no deeper state of its electron was found, and a hydrogen-like model with a calculated band mass of 0.082 free-electron masses binds it by under 0.01 eV. No negative state was found to be stable in the gap.", "Counting from the valence-band top, the study from r²SCAN+rVV10's energies, in HSE06's gap of 1.0 eV, has (+1/0) shallow, under 0.01 eV from the conduction-band bottom by a hydrogen-like model.", "At a charge of +1, it has 1 Se at 2.61 Å and 3 Te at 2.80 Å, where Cd had 1 Se at 2.64 Å and 3 Te at 2.82 Å."]}, "run_times": {"this_property": ["Our DFT code, r²SCAN DFPT permittivity and Born charges with their ground state (12 atoms, 5×5×5 k-mesh, further k-points of its own for the field's response): 9.0 min on 4 vCPUs (Intel Xeon Platinum 8488C).", "Our DFT code, RPA@r²SCAN dielectric matrix at one q-point with its ground state (12 atoms, 2 k-points, 1,630 empty bands, 150 eV screening cutoff): 71 s on 16 vCPUs (AMD EPYC).", "Our DFT code, DD-RSH-CAM single point (12 atoms, 36 k-points): 3.7 min on 16 vCPUs (AMD EPYC).", "Our DFT code, r²SCAN single point, 2 runs (12 atoms): 14 s (3×3×3 k-mesh) and 35 s (5×5×5 k-mesh) on 4 vCPUs (AMD EPYC).", "Our DFT code, r²SCAN single point with band energies (12 atoms, 72 k-points, bands at 76 k-points): 23 s on 16 vCPUs (AMD EPYC).", "Our DFT code, r²SCAN single point with band energies (12 atoms, 72 k-points, bands at 4 k-points): 23 s on 4 vCPUs (AMD EPYC).", "Our DFT code, HSE06 single point (12 atoms, 36 k-points): 2.3 min on 16 vCPUs (AMD EPYC).", "Our DFT code, r²SCAN single point with band energies (12 atoms, 60 k-points, bands at 4 k-points): 24 s on 4 vCPUs (AMD EPYC).", "Our DFT code, r²SCAN DFPT Γ-point phonons, permittivity and Born charges with their ground state (12 atoms, 5×5×5 k-mesh, further k-points of its own for the field's response): 3.7 min on 16 vCPUs (AMD EPYC).", "pydefect, finite-size charge corrections, 14 runs: 2 to 3 s each on 4 vCPUs (AMD EPYC), summing to 32 s.", "Its runs, timed or not, include those on the perfect crystal, and the semilocal search for the defect's structures."]}}